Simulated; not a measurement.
{"formula": "Ta4Nb3Pd", "space_group": "P4/mmm", "property": "Bader charges", "method": {"name": "r²SCAN, with Bader's analysis of the density", "program": "our DFT code", "known_error": "In our tests on over 100 crystals, our DFT code's and VASP's mean charges of an element differed by 0.01 e in the median, and by about 0.3 e at most, in perchlorates, where our DFT code's match a calculation with all the electrons."}, "notes": ["Sites are numbered by element in the order of the structure's list, and are given only where an element's atoms differ by 0.05 e or more.", "A Bader charge is not an oxidation state: in a salt it's usually smaller, and in an alloy it also counts how the atoms share the space.", "Our own script averages the atoms' charges, and gives any maximum of the density on a bond between two like atoms of a non-metal or metalloid to those atoms.", "Electrons between the atoms, as in an electride, count as an atom's unless the density has a maximum there.", "The values leave out spin–orbit coupling."], "values": {"mean_charges_e": {"Ta": 0.21, "Nb": 0.13, "Pd": -1.23}, "charges_of_unlike_sites_e": {"Ta1": -0.05, "Ta2": 0.47}, "mean_basin_volumes_Å3": {"Ta": 17.8, "Nb": 16.8, "Pd": 19.4}}, "structure": {"cell": {"a": 3.301, "c": 12.944}, "sites": [["Ta", "2g", 0, 0, 0.1296], ["Ta", "2g", 0, 0, 0.3764], ["Nb", "1c", 0.5, 0.5, 0], ["Nb", "2h", 0.5, 0.5, 0.2552], ["Pd", "1d", 0.5, 0.5, 0.5]], "relaxed_in": "r²SCAN", "starting_structure": "a calculated one from the Alexandria database"}, "ground_state": {"method": "r²SCAN", "program": "our DFT code", "energy_above_hull_meV_per_atom": 50, "magnetic_order": "none"}, "run_times": {"this_property": ["Our DFT code, r²SCAN single point with Bader charges (8 atoms, 676 k-points): 36 s on 4 vCPUs (AMD EPYC)."]}}